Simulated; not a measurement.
{"formula": "PdSn2", "space_group": "I4_1/acd", "property": "relaxed structure and ground state", "method": {"name": "PBEsol", "program": "VASP 6.6.1", "in_general": "The crystal is relaxed with density functional theory in VASP, a plane-wave PAW code, using PBEsol, a GGA functional, with spin. DFT starts from a learned potential's guess (PET-MAD or PET-OMat) where that lies near the starting structure, and from the starting structure too where the guess goes far. A few collinear magnetic orders are tried wherever a moment survives, and the relaxation keeps the starting symmetry unless such an order lowers it. All this is at 0 K, for perfectly ordered crystals, without zero-point energy, spin–orbit coupling, a Hubbard U or long-range dispersion forces. VASP gives the energies, forces and stresses, and our own optimiser moves the atoms and the cell, with the stress corrected for the finite cutoff."}, "structure": {"origin_choice": 2, "cell": {"a": 6.488, "c": 24.401}, "sites": [["Pd", "16d", 0, 0.25, 0.317], ["Sn", "16e", 0.247, 0, 0.25], ["Sn", "16f", 0.1583, 0.4083, 0.125]], "relaxed_in": "PBEsol", "starting_structure": "a measured one from the Crystallography Open Database", "before_relaxation": {"space_group": "I4_1/acd", "origin_choice": 2, "cell": {"a": 6.491, "c": 24.353}, "sites": [["Pd", "16d", 0, 0.25, 0.3167], ["Sn", "16e", 0.2474, 0, 0.25], ["Sn", "16f", 0.1578, 0.4078, 0.125]]}}, "values": {"volume_Å3_per_atom": 21.4, "density_g_per_cm3": 8.89, "formation_energy_eV_per_atom": -0.425, "band_gap_eV": 0.0, "magnetic_order": "none"}, "measured": ["Measured at an unlisted temperature: a = 6.491 Å and c = 24.353 Å (Solid State Sciences 6, 147, 2004; COD 1536200). The relaxed volume is 0.1% larger. In the measured cell, the relaxed fractional coordinates put every atom within 0.01 Å of its measured place."], "notes_on_the_results": {"notes": ["Relaxed PdSn₂: space group I4_1/acd, 24 atoms in the primitive cell, 21.40 Å³ per atom, 8.89 g/cm³", "Neighbours: Pd has 8 Sn (2 at 2.81, 4 at 2.82 and 2 at 2.83 Å) and 1 Pd at 2.83 Å. Sn1 has 4 Pd (2 at 2.81 and 2 at 2.83 Å) and 6 Sn (2 at 3.17 and 4 at 3.24 Å). Sn2 has 4 Pd at 2.82 Å and 3 Sn (1 at 2.91 and 2 at 3.17 Å).", "Formation energy: −0.425 eV per atom, from fcc Pd (space group Fm-3m, ferromagnetic in PBEsol, unlike the real metal) and white Sn (space group I4_1/amd; PBEsol puts this form 30 meV per atom lower than grey Sn).", "Magnetism: no moments. No lower state came from starting with parallel spins.", "Band gap (PBEsol): none, so it is a metal. The density of states at the Fermi level, averaged over about 0.1 eV, is 0.38 per eV per atom."]}, "run_times": {"this_calculation": ["The learned potential PET-MAD, first guess at the structure, which DFT may not use (24 atoms): 11 s on 4 vCPUs (AMD EPYC).", "VASP, PBEsol single point, 4 runs (24 atoms): from 1.8 min (75 k-points, light settings) to 4.0 min (100 k-points) on 32 vCPUs, summing to 12 min.", "The learned potential PET-OMat, finite-difference Hessian to precondition DFT's relaxation (24 atoms): 8 s on 4 vCPUs (Intel Xeon).", "VASP, PBEsol relaxation (24 atoms, 75 k-points, 4 steps): 9.3 min on 32 vCPUs (Intel Xeon).", "VASP, PBEsol single point with band energies (24 atoms, 100 k-points, bands at 49 k-points): 14 min on 32 vCPUs (Intel Xeon).", "Together these used 19 vCPU-hours."]}}